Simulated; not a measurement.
{"formula": "Na2CuNiF6", "space_group": "P2_1/c", "property": "Bader charges", "method": {"name": "r²SCAN+U (U = 3 eV on Cu and 2.4 eV on Ni), with Bader's analysis of the density", "program": "our DFT code", "known_error": "In our tests on over 100 crystals, our DFT code's and VASP's mean charges of an element differed by 0.01 e in the median, and by about 0.3 e at most, in perchlorates, where our DFT code's match a calculation with all the electrons."}, "notes": ["A Bader charge is not an oxidation state: in a salt it's usually smaller, and in an alloy it also counts how the atoms share the space.", "Our own script averages the atoms' charges, and gives any maximum of the density on a bond between two like atoms of a non-metal or metalloid to those atoms.", "The remaining notes are on the crystal's structure and ground state.", "In our tests on five chlorides and bromides, the gap in r²SCAN with a U was up to 1.5 eV too narrow. We have tested no fluoride, whose gap may be several eV too narrow.", "r²SCAN+U can choose the wrong magnetic order, or give one to a crystal that really has none.", "Where Cu is beyond divalent, the gap and the moments can be false: r²SCAN with a U gave both to LaCuO₃, whose films are paramagnetic metals (Wang et al., arXiv:2504.07369, 2025)."], "caution": "The crystal's structure or ground state is in some doubt; see the notes after the results.", "structure": {"cell": {"a": 5.244, "b": 5.446, "c": 9.496, "beta": 122.46}, "sites": [["Na", "4e", 0.2246, 0.0583, 0.7453], ["Cu", "2a", 0, 0, 0], ["Ni", "2d", 0.5, 0, 0.5], ["F", "4e", 0.1396, 0.2086, 0.4472], ["F", "4e", 0.2342, 0.6995, 0.4389], ["F", "4e", 0.3736, 0.0408, 0.2653]], "relaxed_in": "r²SCAN+U (U = 3 eV on Cu and 2.4 eV on Ni)", "starting_structure": "a calculated one from the Alexandria database"}, "values": {"mean_charges_e": {"Na": 0.91, "Cu": 1.44, "Ni": 1.49, "F": -0.79}, "mean_basin_volumes_Å3": {"Na": 8.0, "Cu": 8.8, "Ni": 8.7, "F": 13.5}}, "ground_state": {"method": "r²SCAN+U", "program": "our DFT code", "energy_above_hull_meV_per_atom": 7, "magnetic_order": "antiferromagnetic"}, "notes_on_the_results": {"notes": ["The remaining notes are on the crystal's structure and ground state.", "In rougher runs, whose k-points may differ, another magnetic order lies only 1.2 meV per Cu or Ni atom above the one that is given, and has a gap in r²SCAN+U that is about 0.4 eV narrower."]}, "run_times": {"this_property": ["Our DFT code, r²SCAN+U single point with Bader charges (20 atoms, 168 k-points, spin-polarised): 89 s on 16 vCPUs (Intel Xeon)."]}}